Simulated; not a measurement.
{"formula": "ZrOSe", "space_group": "P2_13", "property": "dielectric response", "method": {"name": "r²SCAN perturbation theory, at 0 K", "program": "dft", "known_error": "In our tests against measurements, in r²SCAN, electronic permittivities over 5, in transition metals' compounds, were typically 16% too high (12 crystals), and static ones under 20 in those compounds were 13% off (10, mostly measured at room temperature)."}, "notes": ["The indices and the reflectance, at normal incidence, hold well below the gap and above the vibrations, and the polarisability is by Clausius and Mossotti's relation.", "Tensors have x along a and y in the plane of a and b, and a Born tensor is that of the atom at its site's listed position, with a row for each direction of the field.", "The listed frequencies are harmonic, at Γ and transverse, with each degenerate set given once. Stability away from Γ wasn't calculated.", "The static permittivity is for a cell that keeps its shape, so it leaves out any part from a piezoelectric strain.", "The remaining notes are on the crystal's structure and ground state.", "The gap in r²SCAN is typically 20 to 30% too narrow, by our tests."], "caution": "Some of these results are doubtful; see the notes after them.", "structure": {"cell": {"a": 5.845}, "sites": [["Zr", "4a", 0.0779, 0.0779, 0.0779], ["O", "4a", 0.6504, 0.6504, 0.6504], ["Se", "4a", 0.3413, 0.3413, 0.3413]], "relaxed_in": "r²SCAN", "starting_structure": "a calculated one from the Materials Project"}, "values": {"static_permittivity": 18.7, "electronic_permittivity": 8.21, "ionic_permittivity": 10.5, "refractive_index": 2.87, "principal_refractive_indices": [2.865, 2.865, 2.865], "birefringence": 0.0, "reflectance_below_the_gap": 0.233, "electronic_polarisability_Å3_per_formula_unit": 8.42, "static_permittivity_tensor": [[18.7, 0, 0], [0, 18.7, 0], [0, 0, 18.7]], "electronic_permittivity_tensor": [[8.21, 0, 0], [0, 8.21, 0], [0, 0, 8.21]], "born_charges_e": [{"site": "Zr", "mean": 5.24, "tensor": [[5.24, -0.32, -0.09], [-0.09, 5.24, -0.32], [-0.32, -0.09, 5.24]]}, {"site": "O", "mean": -3.22, "tensor": [[-3.22, 0.61, 0.65], [0.65, -3.22, 0.61], [0.61, 0.65, -3.22]]}, {"site": "Se", "mean": -2.03, "tensor": [[-2.03, -0.06, 0.19], [0.19, -2.03, -0.06], [-0.06, 0.19, -2.03]]}], "infrared_active_frequencies_cm-1": [149, 166, 170, 225, 253, 326, 452, 521], "permittivity_that_each_adds": [0.92, 0.56, 2.63, 2.22, 0.23, 0.34, 3.27, 0.34], "other_optical_frequencies_cm-1": [136, 145, 155, 211, 289, 442], "highest_polar_longitudinal_frequency_cm-1": 571}, "ground_state": {"method": "r²SCAN", "program": "dft", "energy_above_hull_meV_per_atom": 34, "magnetic_order": "none"}, "notes_on_the_results": {"notes": ["The k-mesh may be coarse for the vibrations. It wasn't refined further, since a small error in their forces would change the static permittivity by under 4%.", "Of the 10.5 that the ions add to the mean permittivity, 3.27 comes from the vibration at 452 cm⁻¹ (kinetic energy 93% O), 2.63 from that at 170 cm⁻¹ (62% Se and 33% Zr) and 2.22 from that at 225 cm⁻¹ (65% Zr and 34% Se). The lowest vibration that adds 0.1 or more is at 149 cm⁻¹ (52% Se and 47% Zr), and adds 0.92. The polar vibrations' mean frequency, weighted by what each adds and taken over inverse squares, is 218 cm⁻¹.", "The lowest optical vibration's kinetic energy is 89% Zr, and the highest one's 96% O.", "The remaining notes are on the crystal's structure and ground state.", "An estimate puts this formula's other structure higher. It rests on a stored DFT result in the DFT code's r²SCAN+rVV10, shifted by a fit to the scale of the DFT code's r²SCAN. Only the shift depends on a structure that a learned potential relaxed."]}, "run_times": {"this_property": ["r²SCAN DFPT Γ-point phonons, permittivity and Born charges with their ground state (12 atoms, 5×5×5 k-mesh, further k-points of its own for the field's response): 74 s on 4 vCPUs (AMD EPYC 9R45)."]}}